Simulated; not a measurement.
{"formula": "MnBr2·4H2O", "space_group": "P2_1/c", "property": "magnetic ground state among collinear orders", "method": {"name": "r²SCAN+U+rVV10 (U = 1.7 eV on Mn)", "program": "dft", "known_error": "On oxides and halides with a U in our tests, it told rightly whether a magnet has a net moment or is an antiferromagnet in 158 of 184, missed measured ordered moments by 0.3 μB on average, and gave an order to 10 of 11 that really have none. Its competing phases and elements may have used any of our builds. Put on one zero, their energies agreed within 0.13 meV per atom in nine of ten, but about one magnetic run in fifty ended in another state."}, "notes": ["The moments are spins alone, and a site's is that within a sphere whose radius is about 0.4 of its atom's shortest bond.", "In our tests on oxides of divalent Mn or Ni, the gap in r²SCAN with a U was mostly too narrow, by up to 1.8 eV."], "caution": "Some of these results are doubtful; see the notes after them.", "structure": {"cell": {"a": 6.191, "b": 9.552, "c": 12.159, "beta": 110.38}, "sites": [["Mn", "4e", 0.2524, 0.1602, 0.2384], ["O", "4e", 0.0414, 0.6134, 0.1994], ["O", "4e", 0.1681, 0.5326, 0.6402], ["O", "4e", 0.4769, 0.7235, 0.3309], ["O", "4e", 0.4875, 0.0211, 0.3666], ["H", "4e", 0.0089, 0.6495, 0.1195], ["H", "4e", 0.0134, 0.5696, 0.6024], ["H", "4e", 0.0617, 0.513, 0.1906], ["H", "4e", 0.2714, 0.5786, 0.6068], ["H", "4e", 0.3209, 0.6878, 0.2888], ["H", "4e", 0.3795, 0.5463, 0.0658], ["H", "4e", 0.4881, 0.1956, 0.087], ["H", "4e", 0.4904, 0.5798, 0.8539], ["Br", "4e", 0.0363, 0.6902, 0.9375], ["Br", "4e", 0.3549, 0.1349, 0.8923]], "relaxed_in": "r²SCAN+U+rVV10 (U = 1.7 eV on Mn)", "starting_structure": "a calculated one from the Materials Project"}, "values": {"magnetic_order": "antiferromagnetic", "kind_of_order_is_decided_in_this_method": false, "net_moment_μB_per_formula_unit": 0.0, "site_moments_μB": {"Mn": [4.26, -4.26]}, "list_of_orders": [{"order": "the ground state's order (spins opposed in none of the Mn–Mn pairs at 5.63 Å, none at 5.77 Å, none at 6.19 Å and all at 6.32 Å)", "energy_meV_per_magnetic_atom": -0.7}, {"order": "spins opposed in half of the Mn–Mn pairs at 5.63 Å, half at 5.77 Å, none at 6.19 Å and half at 6.32 Å", "energy_meV_per_magnetic_atom": -0.4}, {"order": "spins opposed in none of the Mn–Mn pairs at 5.63 Å, all at 5.77 Å, all at 6.19 Å and all at 6.32 Å", "energy_meV_per_magnetic_atom": -0.4}, {"order": "spins opposed in half of the Mn–Mn pairs at 5.63 Å, half at 5.77 Å, all at 6.19 Å and half at 6.32 Å", "energy_meV_per_magnetic_atom": -0.4}, {"order": "spins opposed in all of the Mn–Mn pairs at 5.63 Å, all at 5.77 Å, none at 6.19 Å and all at 6.32 Å", "energy_meV_per_magnetic_atom": -0.3}, {"order": "parallel spins", "energy_meV_per_magnetic_atom": 0}]}, "ground_state": {"method": "r²SCAN+U+rVV10", "program": "dft", "energy_above_hull_meV_per_atom": 0}, "notes_on_the_results": {"notes": ["By their coarse meshes of k-points, the list's energies can be several meV off.", "The lowest orders that were compared lie within 1 meV per magnetic atom of each other, so in this method the crystal would order only below about 10 K, if at all, unless other pairs of spins couple more strongly.", "The magnetic order is undecided, since the lowest states are too close to rank with confidence. One of them has a net moment of 2.5 μB per formula unit, and the values are for another. Spins are parallel out to 6.19 Å, and opposed in all of the Mn–Mn pairs at 6.32 Å and in all at 6.33 Å. The spins form alternating (001) layers, 5.7 Å apart.", "This is the lowest state found from 13 collinear starts. The list's distances and energies, per Mn, are from rougher runs with fewer k-points, on the structure relaxed from parallel spins. With the full k-points, and relaxed only where that promised a gain, this state lies 0.7 meV per Mn below parallel spins. Relaxing this order promised next to no gain, so its structure is the one to which the parallel start relaxed. The gap depends on the order: in r²SCAN+U+rVV10 and on the same k-points, another state, with a net moment of 2.5 μB per formula unit, has a gap that is 0.22 eV narrower. In the rougher runs, an opposed order at −0.7 meV per Mn has a gap in r²SCAN+U+rVV10 that is 0.31 eV wider than parallel spins'. The list leaves out further states, from −0.3 up."]}}